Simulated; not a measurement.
{"formula": "YAsTe", "space_group": "Pnma", "property": "infrared spectrum", "method": {"name": "r²SCAN+rVV10, from the harmonic vibrations at Γ and the Born charges, with the response to a field in r²SCAN", "program": "dft", "known_error": "In our tests of r²SCAN on 200 measured infrared and Raman lines of 41 crystals, half of the frequencies were within 1.6% and nine in ten within 7%, soft ones worst, but no intensity was compared with a measurement."}, "notes": ["By symmetry, the optical modes are 6Ag + 3B1g + 6B2g + 3B3g, seen in Raman spectra alone; 5B1u + 2B2u + 5B3u, seen in infrared spectra alone; and 3Au, seen in neither.", "Only a few kinds of bond are examined in naming a mode's motion, so it may also stretch others.", "The lines are at their harmonic, transverse frequencies. Stability away from Γ wasn't calculated. Intensities are areas, averaged over directions and for a mole of the formula as it's written. A relative one has the largest as 100, and is null where symmetry forbids the line. Brackets give the direction of the field that is absorbed. Only the main shares of the kinetic energy are given.", "The values leave out spin–orbit coupling."], "caution": "The crystal's structure or ground state is in some doubt; see the notes after the results.", "structure": {"cell": {"a": 7.527, "b": 4.043, "c": 9.901}, "sites": [["Y", "4c", 0.2308, 0.25, 0.1587], ["As", "4c", 0.096, 0.25, 0.4607], ["Te", "4c", 0.085, 0.25, 0.8516]], "relaxed_in": "r²SCAN+rVV10", "starting_structure": "a calculated one, made by putting other elements into a structure from the Materials Project or the Crystallography Open Database and relaxing it with the learned potential PET-OMat"}, "values": {"infrared_active_lines": 12, "strongest_line_cm-1": 158, "its_intensity_km_per_mol": 205, "total_intensity_km_per_mol": 692, "highest_polar_longitudinal_frequency_cm-1": 204, "lines": [{"frequency_cm-1": 73, "symmetry": "B1g", "relative_intensity": null, "raman_active": true, "kinetic_energy": "Te 57%, Y 42%"}, {"frequency_cm-1": 76, "symmetry": "B1u (∥ c)", "relative_intensity": 0, "raman_active": false, "kinetic_energy": "As 56%, Te 28%, Y 15%"}, {"frequency_cm-1": 79, "symmetry": "Ag", "relative_intensity": null, "raman_active": true, "kinetic_energy": "Te 56%, Y 42%"}, {"frequency_cm-1": 83, "symmetry": "Au", "relative_intensity": null, "raman_active": false, "kinetic_energy": "As 87%"}, {"frequency_cm-1": 87, "symmetry": "B3u (∥ a)", "relative_intensity": 15, "raman_active": false, "kinetic_energy": "As 59%, Te 24%, Y 18%"}, {"frequency_cm-1": 95, "symmetry": "Ag", "relative_intensity": null, "raman_active": true, "kinetic_energy": "Te 74%, Y 23%"}, {"frequency_cm-1": 98, "symmetry": "B3u (∥ a)", "relative_intensity": 0, "raman_active": false, "kinetic_energy": "Te 65%, As 29%"}, {"frequency_cm-1": 104, "symmetry": "B2u (∥ b)", "relative_intensity": 2, "raman_active": false, "kinetic_energy": "As 73%, Te 21%"}, {"frequency_cm-1": 106, "symmetry": "Au", "relative_intensity": null, "raman_active": false, "kinetic_energy": "Te 92%"}, {"frequency_cm-1": 111, "symmetry": "B2g", "relative_intensity": null, "raman_active": true, "kinetic_energy": "Te 98%"}, {"frequency_cm-1": 114, "symmetry": "B1u (∥ c)", "relative_intensity": 0, "raman_active": false, "kinetic_energy": "As 52%, Te 32%, Y 16%"}, {"frequency_cm-1": 119, "symmetry": "B3u (∥ a)", "relative_intensity": 12, "raman_active": false, "kinetic_energy": "Te 38%, As 38%, Y 23%"}, {"frequency_cm-1": 119, "symmetry": "B3g", "relative_intensity": null, "raman_active": true, "kinetic_energy": "Te 93%"}, {"frequency_cm-1": 124, "symmetry": "B2g", "relative_intensity": null, "raman_active": true, "kinetic_energy": "Te 81%, Y 19%"}, {"frequency_cm-1": 126, "symmetry": "B3g", "relative_intensity": null, "raman_active": true, "kinetic_energy": "Y 88%"}, {"frequency_cm-1": 127, "symmetry": "B1u (∥ c)", "relative_intensity": 2, "raman_active": false, "kinetic_energy": "Te 72%, As 25%"}, {"frequency_cm-1": 133, "symmetry": "Au", "relative_intensity": null, "raman_active": false, "kinetic_energy": "Y 88%"}, {"frequency_cm-1": 144, "symmetry": "Ag", "relative_intensity": null, "raman_active": true, "kinetic_energy": "Y 64%, Te 27%"}, {"frequency_cm-1": 157, "symmetry": "B1g", "relative_intensity": null, "raman_active": true, "kinetic_energy": "Y 46%, Te 33%, As 21%"}, {"frequency_cm-1": 158, "symmetry": "B2g", "relative_intensity": null, "raman_active": true, "kinetic_energy": "Y 66%, As 30%"}, {"frequency_cm-1": 158, "symmetry": "B2u (∥ b)", "relative_intensity": 100, "raman_active": false, "kinetic_energy": "Y 64%, Te 35%"}, {"frequency_cm-1": 161, "symmetry": "Ag", "relative_intensity": null, "raman_active": true, "kinetic_energy": "Y 41%, Te 38%, As 22%"}, {"frequency_cm-1": 164, "symmetry": "B3u (∥ a)", "relative_intensity": 48, "raman_active": false, "kinetic_energy": "Y 71%, Te 28%"}, {"frequency_cm-1": 170, "symmetry": "B1u (∥ c)", "relative_intensity": 62, "raman_active": false, "kinetic_energy": "Y 75%, Te 23%"}, {"frequency_cm-1": 171, "symmetry": "B2g", "relative_intensity": null, "raman_active": true, "kinetic_energy": "Y 66%, As 18%, Te 16%"}, {"frequency_cm-1": 172, "symmetry": "B1g", "relative_intensity": null, "raman_active": true, "kinetic_energy": "As 79%", "motion": "stretches As–As"}, {"frequency_cm-1": 172, "symmetry": "B3g", "relative_intensity": null, "raman_active": true, "kinetic_energy": "As 95%", "motion": "stretches As–As"}, {"frequency_cm-1": 186, "symmetry": "B3u (∥ a)", "relative_intensity": 58, "raman_active": false, "kinetic_energy": "Y 50%, As 48%"}, {"frequency_cm-1": 188, "symmetry": "B1u (∥ c)", "relative_intensity": 38, "raman_active": false, "kinetic_energy": "Y 60%, As 39%"}, {"frequency_cm-1": 190, "symmetry": "Ag", "relative_intensity": null, "raman_active": true, "kinetic_energy": "As 74%, Y 21%"}, {"frequency_cm-1": 195, "symmetry": "B2g", "relative_intensity": null, "raman_active": true, "kinetic_energy": "As 59%, Y 40%"}, {"frequency_cm-1": 226, "symmetry": "B2g", "relative_intensity": null, "raman_active": true, "kinetic_energy": "As 93%", "motion": "stretches As–As"}, {"frequency_cm-1": 231, "symmetry": "Ag", "relative_intensity": null, "raman_active": true, "kinetic_energy": "As 91%", "motion": "stretches As–As"}]}, "ground_state": {"method": "r²SCAN+rVV10", "program": "dft", "energy_above_hull_meV_per_atom": 0, "magnetic_order": "none"}, "notes_on_the_results": {"notes": ["The Born charges, as means over directions and each element's atoms, are 3.56 for Y, −0.63 for As and −2.93 for Te. A line's dipole needn't follow from the mean Born charges, since their principal values run from −2.03 to 0.13 for As and from −3.49 to −1.95 for Te.", "The remaining notes are on the crystal's structure and ground state.", "In r²SCAN+rVV10, a gap as narrow as this crystal's is often half the real one, or less."]}, "run_times": {"this_property": ["r²SCAN+rVV10 finite-difference Γ-point phonons with their ground state (12 atoms, 126 k-points): 74 s on 16 vCPUs (AMD EPYC).", "r²SCAN DFPT permittivity and Born charges with their ground state (12 atoms, 126 k-points, 350-point k-mesh for the density and further k-points of its own for the field's response): 3.5 min on 16 vCPUs (Intel Xeon).", "Together these used 76 vCPU-minutes."]}}